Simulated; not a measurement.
{"formula": "RhIn4", "space_group": "P4/mmm", "property": "orbital make-up of the electronic states", "method": {"name": "r²SCAN, with Löwdin's projections of the states", "program": "our DFT code", "known_error": "In our tests on 61 crystals, our DFT code and VASP agreed within 0.05 eV on a centre and 1 point on a share nine times in ten, but another choice of orbitals often changes a share by 10 to 60% of itself, and typically moves a centre by 0.1 eV, or by 0.3 for an early metal's d and 0.7 for a metal's p."}, "notes": ["Our DFT code projects the states on free atoms' orbitals, made orthogonal by Löwdin's method, and our own script averages over energy, so counts and shares are approximate.", "A shell's centre is the mean energy of the middle 80% of its filled states, over all its element's atoms, and its marks are the means around their 10% and 90% points. Its count includes its share of the bonds, so a formally empty shell has one too.", "Energies are from the Fermi level, and states are counted down to −12 eV, or −17 for In 5s and In 5p. A shell may have gaps between its marks, so its centre is a mean and needn't be a level. Weight in a distant band can pull a mark far out, and the centre too.", "Densities of states are of both spins, and are converged to about 5%, except beside narrow peaks and in dips. Those at the Fermi level are averaged over about 0.1 eV, so beside a steep edge they take in its tail.", "The rest of the states lies in shells that aren't named, such as most elements' outer s, or in no orbital, as between the atoms. Most metals' empty p shells aren't projected on, so their neighbours' counts and shares take in part of that weight.", "These states are calculated without spin–orbit coupling, which would split In 5p."], "values": {"filled_shells": {"Rh 4d": {"electrons_per_atom": 8.5, "centre_eV": -2.48, "lower_mark_eV": -4.2, "upper_mark_eV": -1.2}, "In 5s": {"electrons_per_atom": 1.1, "centre_eV": -5.54, "lower_mark_eV": -8.3, "upper_mark_eV": -1.9}, "In 5p": {"electrons_per_atom": 1.8, "centre_eV": -3.12, "lower_mark_eV": -7.2, "upper_mark_eV": -0.5}}, "states_at_the_fermi_level_per_eV_per_atom": 0.54, "mean_states_per_eV_per_atom_in_ranges_from_the_fermi_level": {"−1.5 to 0 eV": 0.5, "−0.3 to 0 eV": 0.44, "0 to 0.3 eV": 0.57, "0 to 1.5 eV": 0.42}, "shares_at_the_fermi_level_percent": {"In 5p": 65, "Rh 4d": 21, "In 5s": 11, "the rest": 3}, "states_at_the_fermi_level_per_eV_per_atom_of_its_element": {"Rh 4d": 0.57, "In 5s": 0.076, "In 5p": 0.44}}, "structure": {"cell": {"a": 4.507, "c": 5.967}, "sites": [["Rh", "1a", 0, 0, 0], ["In", "4i", 0, 0.5, 0.2581]], "relaxed_in": "r²SCAN", "starting_structure": "a calculated one from the Alexandria database"}, "ground_state": {"method": "r²SCAN", "program": "our DFT code", "energy_above_hull_meV_per_atom": 64, "magnetic_order": "none"}, "notes_on_the_results": {"notes": ["Within 1.5 eV of the Fermi level the density of states, per eV and atom and averaged over about 0.1 eV, is highest (0.69) at the lower end of that range. Within 1.5 eV of the Fermi level it is lowest (0.33) at +1.10 eV.", "The remaining notes are on the crystal's structure and ground state.", "The crystal's relaxation began in space group P4/nbm with 10 atoms in the primitive cell, and ended within 0.03 Å of the higher symmetry of space group P4/mmm."]}, "run_times": {"this_property": ["Our DFT code, r²SCAN single point with density of states (5 atoms, 384 k-points, 2,475-point k-mesh for the density of states): 46 s on 4 vCPUs (Intel Xeon)."]}}